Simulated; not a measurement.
{"formula": "CsTlI2Br6", "space_group": "P-1", "property": "orbital make-up of the electronic states", "method": {"name": "r²SCAN+rVV10, with Löwdin's projections of the states", "program": "our DFT code", "known_error": "In our tests on 61 crystals, our DFT code and VASP agreed within 0.05 eV on a centre and 1 point on a share nine times in ten, but another choice of orbitals often changes a share by 10 to 60% of itself, and typically moves a centre by 0.1 eV, or by 0.3 for an early metal's d and 0.7 for a metal's p."}, "notes": ["Our DFT code projects the states on free atoms' orbitals, made orthogonal by Löwdin's method, and our own script averages over energy, so counts and shares are approximate.", "A shell's centre is the mean energy of the middle 80% of its filled states, over all its element's atoms, and its marks are the means around their 10% and 90% points. Its count includes its share of the bonds, so a formally empty shell has one too.", "Energies are from the valence-band top, and states are counted down to −17 eV. A shell may have gaps between its marks, so its centre is a mean and needn't be a level. Weight in a distant band can pull a mark far out, and the centre too.", "The shares of the highest filled and the lowest empty state are means over any states that are degenerate with them. Those within 0.3 eV can differ, since a flatter band nearby can outweigh that state.", "The rest of the states lies in shells that aren't named, such as most elements' outer s, or in no orbital, as between the atoms. Most metals' empty p shells aren't projected on, so their neighbours' counts and shares take in part of that weight.", "The empty d shell of Cs isn't projected on, so the other atoms' shares take in part of that weight.", "These states are calculated without spin–orbit coupling, which would split Br 4p, Cs 5p, I 5p and Tl 6p.", "The remaining notes are on the crystal's structure and ground state.", "The gap of a halide in r²SCAN+rVV10 is typically 25 to 35% too narrow, by our tests."], "caution": "The crystal's structure or ground state is in some doubt; see the notes after the results.", "values": {"filled_shells": {"Cs 5p": {"electrons_per_atom": 6.0, "centre_eV": -7.34, "lower_mark_eV": -7.4, "upper_mark_eV": -7.2}, "Tl 6s": {"electrons_per_atom": 1.2, "centre_eV": -6.24, "lower_mark_eV": -11.4, "upper_mark_eV": -4.9}, "Tl 6p": {"electrons_per_atom": 1.4, "centre_eV": null, "lower_mark_eV": null, "upper_mark_eV": -2.2}, "I 5p": {"electrons_per_atom": 4.9, "centre_eV": -1.8, "lower_mark_eV": -4.6, "upper_mark_eV": -0.2}, "Br 4p": {"electrons_per_atom": 5.3, "centre_eV": -1.94, "lower_mark_eV": -4.2, "upper_mark_eV": -0.8}}, "shares_within_0.3_eV_of_the_valence_band_top_percent": {"I 5p": 63, "Br 4p": 35, "the rest": 1}, "shares_within_0.3_eV_of_the_conduction_band_bottom_percent": {"Br 4p": 53, "Tl 6s": 33, "I 5p": 8, "the rest": 6}, "shares_of_the_highest_filled_state_percent": {"I 5p": 63, "Br 4p": 36, "the rest": 1}, "shares_of_the_lowest_empty_state_percent": {"Br 4p": 50, "Tl 6s": 29, "I 5p": 15, "the rest": 6}}, "structure": {"cell": {"a": 7.111, "b": 7.501, "c": 8.501, "alpha": 76.55, "beta": 74.77, "gamma": 63.75}, "sites": [["Cs", "1a", 0, 0, 0], ["Tl", "1h", 0.5, 0.5, 0.5], ["I", "2i", 0.3792, 0.2857, 0.0622], ["Br", "2i", 0.1503, 0.7411, 0.3993], ["Br", "2i", 0.2239, 0.3699, 0.7831], ["Br", "2i", 0.4446, 0.8205, 0.6646]], "relaxed_in": "r²SCAN+rVV10", "starting_structure": "a calculated one from the Alexandria database"}, "ground_state": {"method": "r²SCAN+rVV10", "program": "our DFT code", "energy_above_hull_meV_per_atom": 45, "magnetic_order": "none"}, "notes_on_the_results": {"notes": ["Part of Tl 6p lies far down, among the s bands, which pull its lower mark down to −14.7 eV, and can pull its centre too, which comes out at −6.65 eV, so neither is given as a value.", "The highest energy at which Cs 5p holds most of the states is −7.24 eV, and the next band begins 1.05 eV above that.", "The remaining notes are on the crystal's structure and ground state.", "Started from a learned potential's guess instead, DFT relaxes the crystal into another form, with space group P-1 and 37.13 Å³ per atom, which is 14 meV per atom lower, and which the energy above the hull doesn't count."]}, "run_times": {"this_property": ["Our DFT code, r²SCAN+rVV10 single point with density of states (10 atoms, 48 k-points, 567-point k-mesh for the density of states): 79 s on 16 vCPUs (Intel Xeon)."]}}